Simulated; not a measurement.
{"formula": "Mo", "space_group": "Im-3m", "property": "relaxed structure and ground state", "method": {"name": "revPBE+D3", "program": "dft", "in_general": "The crystal is relaxed with density functional theory in a plane-wave PAW code, using revPBE+D3, with spin. That is revPBE, a GGA functional, with the D3(BJ) correction for dispersion forces. DFT starts from a learned potential's guess (PET-MAD or PET-OMat) where that lies near the starting structure, and from the starting structure too where the guess goes far. A few collinear magnetic orders are tried wherever a moment survives, and the relaxation keeps the starting symmetry unless such an order lowers it. All this is at 0 K, for perfectly ordered crystals, without zero-point energy, spin–orbit coupling or a Hubbard U."}, "structure": {"cell": {"a": 3.114}, "sites": [["Mo", "2a", 0, 0, 0]], "relaxed_in": "revPBE+D3", "starting_structure": "a measured one from the Crystallography Open Database", "before_relaxation": {"space_group": "Im-3m", "cell": {"a": 3.146}, "sites": [["Mo", "2a", 0, 0, 0]]}}, "values": {"volume_Å3_per_atom": 15.09, "density_g_per_cm3": 10.56, "formation_energy_eV_per_atom": 0.0, "band_gap_eV": 0.0, "magnetic_order": "none"}, "measured": ["Measured at an unlisted temperature: a = 3.146 Å (Bernuy-Lopez et al., Chemistry of Materials, 2007; COD 4001313). The relaxed volume is 3.0% smaller."], "notes_on_the_results": {"notes": ["Relaxed Mo: space group Im-3m, 1 atom in the primitive cell, 15.09 Å³ per atom, 10.56 g/cm³", "Neighbours: Mo has 14 Mo (8 at 2.70 and 6 at 3.11 Å).", "Formation energy: 0.000 eV per atom, from bcc Mo (space group Im-3m).", "Magnetism: no moments. No lower state came from starting with parallel spins.", "Band gap (revPBE+D3): none, so it is a metal. The density of states at the Fermi level, averaged over about 0.1 eV, is 0.59 per eV per atom."]}, "run_times": {"this_calculation": ["revPBE+D3 single point, 3 runs (1 atom): from 1 s (9×9×9 k-mesh, spin-polarised) to 1 s (16×16×16 k-mesh, light settings) on 4 vCPUs (AMD EPYC), summing to 3 s.", "revPBE+D3 relaxation, 2 runs (1 atom): 3 s (25×25×25 k-mesh, 4 steps) and 8 s (18×18×18 k-mesh, 6 steps) on 4 vCPUs.", "revPBE+D3 single point with band energies (1 atom, 15×15×15 k-mesh, bands at 413 k-points): 1 s on 4 vCPUs (AMD EPYC).", "s-dftd3, D3 dispersion energies at several volumes (1 atom): 1 s on 4 vCPUs (Intel Xeon).", "Together these used 64 vCPU-seconds."]}}